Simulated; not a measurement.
{"formula": "Sr3AlSbO7", "space_group": "I4mm", "property": "piezoelectric response", "method": {"name": "r²SCAN, from the Berry phases and stresses of strained cells, the Born charges and the vibrations at Γ, at 0 K", "program": "dft", "known_error": "In our tests of r²SCAN on three crystals like wurtzite, d₃₃ was 2 to 20% from the measured one, and a soft crystal's coefficients, or those whose electrons' and atoms' parts largely cancel, can be much further off."}, "notes": ["The coefficients are the independent ones of one domain, in Voigt's notation, with x along a and y in the plane of a and b. e is for a held strain, and d for a free crystal. Both change sign in the inverted crystal.", "The values leave out spin–orbit coupling.", "The remaining notes are on the crystal's structure and ground state.", "The gap in r²SCAN is typically 20 to 30% too narrow, by our tests."], "structure": {"cell": {"a": 3.881, "c": 20.922}, "sites": [["Sr", "2a", 0, 0, 0], ["Sr", "2a", 0, 0, 0.1633], ["Sr", "2a", 0, 0, 0.3734], ["Al", "2a", 0, 0, 0.5749], ["Sb", "2a", 0, 0, 0.7774], ["O", "2a", 0, 0, 0.4859], ["O", "2a", 0, 0, 0.6859], ["O", "2a", 0, 0, 0.8732], ["O", "4b", 0, 0.5, 0.0837], ["O", "4b", 0, 0.5, 0.2829]], "relaxed_in": "r²SCAN", "starting_structure": "a calculated one, made by putting other elements into a structure from the Materials Project or the Crystallography Open Database and relaxing it with the learned potential PET-OMat"}, "values": {"largest_longitudinal_e_C_per_m2": 1.9, "largest_longitudinal_d_pC_per_N": 19.9, "largest_shear_d_pC_per_N": 17.8, "size_of_hydrostatic_d_pC_per_N": 11.1, "largest_longitudinal_g_mV_m_per_N": 123, "largest_thickness_coupling_k2_percent": 18.1, "largest_shear_thickness_coupling_k2_percent": 10.5, "largest_clamped_film_e31f_C_per_m2": 1.12, "largest_harvesting_figure_GPa": 8.2, "e_C_per_m2": {"e15": -0.4, "e31": -0.04, "e33": -1.9}, "d_pC_per_N": {"d15": -5.2, "d31": 4.4, "d33": -19.9}, "elastic_constants_GPa": {"C11": 278, "C12": 74.9, "C13": 79.9, "C33": 131, "C44": 76.3, "C66": 104}}, "ground_state": {"method": "r²SCAN", "program": "dft", "energy_above_hull_meV_per_atom": 50, "magnetic_order": "none"}, "notes_on_the_results": {"notes": ["The longitudinal e is largest in size along c, at −1.90 C/m². Of that, −0.11 comes from the electrons with the atoms held, and −1.79 from the atoms' shifts, to which the vibration at 115 cm⁻¹ (36% Sr, 33% Sb and 26% O, by kinetic energy) gives −1.25.", "A plate's most nearly longitudinal thickness vibration has a coupling k² of up to 18.1%, with the plate's normal along c. Along it, the static permittivity with the cell held is 14.1, and the stiffness against stretching is 131 GPa. A shear thickness vibration's k² is up to 10.5%, with the normal along any direction 33° from c. Its motion is along (x, y, z) = (−0.70, 0.00, 0.72) if the normal lies between x and z, with an e of 0.91 C/m² in size and a stiffness at zero field of 53.8 GPa. The static permittivity along that normal is 14.7.", "In a film that its substrate holds in the plane, the transverse coefficient e₃₁,f, which is the charge on its faces for a stretch in the plane, is up to 1.12 C/m² in size, with the film's normal along c. With that normal, e₃₁,f is +1.12 C/m² for any stretch in the plane. Of the +1.12, +0.06 comes from the electrons with the atoms held, and +1.06 from the atoms' shifts, to which the vibration at 115 cm⁻¹ (36% Sr, 33% Sb and 26% O, by kinetic energy) gives +0.80. The harvesting figure e₃₁,f²/ε is up to 8.2 GPa, with the normal along c, where the film's relative permittivity is 17.2.", "In size, the largest longitudinal d is 19.9 pC/N, along c. The largest voltage coefficient g of a plate with electrodes on its faces, which is d over the free crystal's permittivity, both along its normal, is 123 mV m/N, along c. The largest shear coefficient of any cut is 17.8 pC/N in size, with the field along any direction 38° from c, and the shear in a plane that contains the field. The hydrostatic coefficient, which is the polarisation that an equal pressure on all sides gives, is 11.1 pC/N in size. For a field along the polar axis, in whichever sense gives the larger result, the least of the three principal strain coefficients is −4.4 pC/N."]}, "run_times": {"this_property": ["r²SCAN DFPT Γ-point phonons, permittivity and Born charges with their ground state (12 atoms, 100 k-points, further k-points of its own for the field's response): 49 s on 16 vCPUs (Intel Xeon).", "r²SCAN single point with Berry-phase polarisation, 3 runs (12 atoms, 7×7×7 k-mesh): 12 to 33 s each on 4 vCPUs (Intel Xeon), summing to 61 s.", "r²SCAN single point with Berry-phase polarisation, 2 runs (12 atoms, 7×7×7 k-mesh): 9 to 12 s each on 16 vCPUs.", "Together these used 23 vCPU-minutes."]}}